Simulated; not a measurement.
{"formula": "Ba3YTe4", "space_group": "Cmmm", "property": "orbital make-up of the electronic states", "method": {"name": "r²SCAN+rVV10, with Löwdin's projections of the states", "program": "our DFT code", "known_error": "In our tests on 61 crystals, our DFT code and VASP agreed within 0.05 eV on a centre and 1 point on a share nine times in ten, but another choice of orbitals often changes a share by 10 to 60% of itself, and typically moves a centre by 0.1 eV, or by 0.3 for an early metal's d and 0.7 for a metal's p."}, "notes": ["Our DFT code projects the states on free atoms' orbitals, made orthogonal by Löwdin's method, and our own script averages over energy, so counts and shares are approximate.", "A shell's centre is the mean energy of the middle 80% of its filled states, over all its element's atoms, and its marks are the means around their 10% and 90% points. Its count includes its share of the bonds, so a formally empty shell has one too.", "Energies are from the Fermi level, and states are counted down to −17 eV. A shell may have gaps between its marks, so its centre is a mean and needn't be a level. Weight in a distant band can pull a mark far out, and the centre too.", "Densities of states are of both spins, and are converged to about 5%, except beside narrow peaks and in dips. Those at the Fermi level are averaged over about 0.1 eV, so beside a steep edge they take in its tail.", "The rest of the states lies in shells that aren't named, such as most elements' outer s, or in no orbital, as between the atoms. Most metals' empty p shells aren't projected on, so their neighbours' counts and shares take in part of that weight.", "The empty d shell of Ba is projected on for the shares, and not for the counts.", "The d shells of Ba and Y are wide enough to take in part of the neighbours' states, so their weight in the filled states and at the Fermi level can be too high.", "These states are calculated without spin–orbit coupling, which would split Ba 5p and Te 5p."], "structure": {"cell": {"a": 9.643, "b": 13.522, "c": 4.742}, "sites": [["Ba", "2a", 0, 0, 0], ["Ba", "4f", 0.25, 0.25, 0.5], ["Y", "2b", 0.5, 0, 0], ["Te", "4h", 0.276, 0, 0.5], ["Te", "4i", 0, 0.2654, 0]], "relaxed_in": "r²SCAN+rVV10", "starting_structure": "a calculated one from the Alexandria database"}, "values": {"filled_shells": {"Ba 5p": {"electrons_per_atom": 6.0, "centre_eV": -14.63, "lower_mark_eV": -15.1, "upper_mark_eV": -13.7}, "Y 4d": {"electrons_per_atom": 2.0, "centre_eV": null, "lower_mark_eV": null, "upper_mark_eV": -0.2}, "Te 5s": {"electrons_per_atom": 1.8, "centre_eV": -11.82, "lower_mark_eV": -13.1, "upper_mark_eV": -11.5}, "Te 5p": {"electrons_per_atom": 5.2, "centre_eV": -3.51, "lower_mark_eV": -4.5, "upper_mark_eV": -2.8}}, "states_at_the_fermi_level_per_eV_per_atom": 0.31, "mean_states_per_eV_per_atom_in_ranges_from_the_fermi_level": {"−1.5 to 0 eV": 0.083, "−0.3 to 0 eV": 0.26, "0 to 0.3 eV": 0.41, "0 to 1.5 eV": 0.71}, "shares_at_the_fermi_level_percent": {"Ba 5d": 49, "Y 4d": 38, "Te 5p": 6, "the rest": 6}, "states_at_the_fermi_level_per_eV_per_atom_of_its_element": {"Ba 5d": 0.41, "Y 4d": 0.94, "Te 5s": 0.002, "Te 5p": 0.04}}, "ground_state": {"method": "r²SCAN+rVV10", "program": "our DFT code", "energy_above_hull_meV_per_atom": 52, "magnetic_order": "none"}, "notes_on_the_results": {"notes": ["Part of Y 4d lies far down, among the s bands, which pull its lower mark down to −8.9 eV, and can pull its centre too, which comes out at −3.34 eV, so neither is given as a value.", "Within 1.5 eV of the Fermi level the density of states, per eV and atom and averaged over about 0.1 eV, is highest (1.25) at the upper end of that range. Unaveraged, it is under 0.002, as in a gap or a very light band, from about −2.19 to −0.74 eV."]}, "run_times": {"this_property": ["Our DFT code, r²SCAN+rVV10 single point with density of states, 2 runs (8 atoms, 200 k-points, 1,134-point k-mesh for the density of states): 29 s each on 16 vCPUs (AMD EPYC).", "Of these, the runs added for the analysis of the shells (methods run: r²SCAN+rVV10) used 7.7 vCPU-minutes.", "Of these, the runs added for the analysis of the Fermi level (methods run: r²SCAN+rVV10) used 7.7 vCPU-minutes.", "A calculation may also rest on runs that weren't added for it."]}}